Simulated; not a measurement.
{"formula": "Ni7AlP2", "space_group": "I4/mmm", "property": "relaxed structure and formation energy", "method": {"name": "r²SCAN", "program": "dft", "known_error": "On compounds other than oxides and halides in our tests, it missed measured formation enthalpies by 0.06 eV per atom and volumes by 1.6% on average. Its competing phases and elements may have used one too. Put on one zero, their energies agreed within 0.13 meV per atom in nine of ten, but about one magnetic run in fifty ended in another state."}, "notes": ["A learned potential took the relaxation's first steps, and DFT finished it. No distortion of lower symmetry was looked for, except any that an order of spins or orbitals brings, so the crystal may be unstable against one.", "The hull is built from a list of measured and predicted phases of these elements, in the same method. Most of those were relaxed by a learned potential and then loosely by DFT, which in a few left the potential's cell as it was.", "In our tests the cohesive energies of 22 transition metals missed by 0.4 eV per atom on average, and a compound carries its elements' errors in proportion.", "The states at the Fermi level are averaged over about 0.1 eV.", "A label such as Ni1 counts that element's sites, in the structure's order.", "The formation energy is relative to ferromagnetic fcc Ni, fcc Al and black P (measured enthalpies usually start from red P or else from white P, which lies higher).", "Our list of phases has no other structure of this formula, so none was compared."], "structure": {"cell": {"a": 3.6, "c": 17.542}, "sites": [["Ni", "2a", 0, 0, 0], ["Ni", "4d", 0, 0.5, 0.25], ["Ni", "8g", 0, 0.5, 0.1004], ["Al", "2b", 0, 0, 0.5], ["P", "4e", 0, 0, 0.1719]], "relaxed_in": "r²SCAN", "before_relaxation": {"source": "a calculated one from the Alexandria database", "space_group": "I4/mmm", "cell": {"a": 3.641, "c": 17.682}, "sites": [["Ni", "2a", 0, 0, 0], ["Ni", "4d", 0, 0.5, 0.25], ["Ni", "8g", 0, 0.5, 0.1008], ["Al", "2b", 0, 0, 0.5], ["P", "4e", 0, 0, 0.1722]]}}, "values": {"formation_energy_eV_per_atom": -0.522, "energy_above_hull_meV_per_atom": 9, "cohesive_energy_eV_per_atom": 4.82, "band_gap_eV": 0.0, "states_at_fermi_level_per_eV_per_atom": 0.47, "unenhanced_sommerfeld_coefficient_mJ_per_K2_per_mol_of_atoms": 1.11, "density_g_per_cm3": 7.3, "volume_Å3_per_atom": 11.37, "magnetic_order": "none", "dimensions_of_bonding": 3, "is_polar": false, "nearest_neighbours_Å": {"Ni–P": 2.19, "Ni–Al": 2.52, "Ni–Ni": 2.52}, "neighbours": {"Ni1": "8 Ni at 2.52 Å and 4 Al at 2.55 Å [cuboctahedron]", "Ni2": "4 P at 2.26 Å and 6 Ni (4 at 2.55 and 2 at 2.62 Å) [NiP₄ tetrahedron, angles 105 to 112°]", "Ni3": "2 P at 2.19 Å (110° apart), 7 Ni (2 at 2.52, 4 at 2.55 and 1 at 2.62 Å) and 2 Al at 2.52 Å", "Al": "12 Ni (8 at 2.52 and 4 at 2.55 Å) [cuboctahedron]", "P": "8 Ni (4 at 2.19 and 4 at 2.26 Å) [PNi₈ cube]"}, "shortest_distances_of_other_pairs_Å": {"Al–Al": 3.6}, "lowest_mixture_of_other_formulas": [{"formula": "Ni5AlP", "space_group": "P4/mmm", "share_of_atoms": 0.7, "formation_energy_eV_per_atom": -0.535, "structure_is_by_analogy": true}, {"formula": "Ni2P", "space_group": "Fm-3m", "share_of_atoms": 0.3, "formation_energy_eV_per_atom": -0.524, "structure_is_from": "Alexandria"}], "energy_above_that_mixture_meV_per_atom": 9}, "notes_on_the_results": {"notes": ["Through its 4 P, Ni2 shares edges with 6 Ni, and corners with 16 Ni (Ni–P–Ni 105 to 178°). Through its 2 P, Ni3 shares an edge with 1 Ni, and corners with 12 Ni (Ni–P–Ni 71 to 178°). That count leaves out Al.", "The Ni₂P in the mixture lies 33 meV per atom below a measured form, which is in space group P-62m (COD 1537576).", "The relaxed crystal is itself among the listed phases, one from Alexandria.", "No lower state came from starting with parallel or opposed spins."]}, "run_times": {"relaxation_and_ground_state": ["The learned potential PET-OMat, first guess at the structure, which DFT may not use (10 atoms): 7 s on 4 vCPUs (Intel Xeon).", "r²SCAN single point, 9 runs: from 9 s (10 atoms, 288 k-points, light settings) to 47 s (20 atoms, 144 k-points, spin-polarised, light settings) on 4 vCPUs (AMD EPYC), summing to 2.8 min.", "r²SCAN single point, 2 runs (20 atoms, spin-polarised, light settings): 16 s (196 k-points) and 18 s (144 k-points) on 16 vCPUs (AMD EPYC).", "r²SCAN relaxation (10 atoms, 400 k-points, 6 steps): 9 s on 16 vCPUs (AMD EPYC).", "r²SCAN single point with band energies (10 atoms, 512 k-points, bands at 184 k-points): 9 s on 16 vCPUs (AMD EPYC).", "Together these used 26 vCPU-minutes."]}}